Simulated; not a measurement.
{"formula": "Tm3AuO6", "space_group": "P-1", "property": "relaxed structure and formation energy", "method": {"name": "r²SCAN", "program": "our DFT code", "known_error": "On compounds of trivalent lanthanides with 4f in the core in our tests, it missed measured volumes by 1.5% and five formation enthalpies by 0.1 eV per atom on average. Its competing phases and elements may have used any of our builds. Put on one zero, their energies agreed within 0.13 meV per atom in nine of ten, but about one magnetic run in fifty ended in another state."}, "notes": ["A learned potential took the relaxation's first steps, and DFT finished it. No distortion of lower symmetry was looked for, except any that an order of spins or orbitals brings, so the crystal may be unstable against one.", "The values with spin–orbit coupling rest on a further run, with no atom moved. All the others leave it out.", "The hull is built from a list of measured and predicted phases of these elements, in the same method. Most of those were relaxed by a learned potential and then loosely by DFT, which in a few left the potential's cell as it was.", "A label such as Tm1 counts that element's sites, in the structure's order.", "The formation energy is relative to hcp Tm (taken without spin, though weak 5d moments would lower that metal by about 25 meV per atom in r²SCAN with 4f frozen), fcc Au and O₂ molecules.", "Our list of phases has no other structure of this formula, so none was compared.", "Tm is calculated as trivalent, with its 4f electrons held in the core, so their moment and levels are left out. Its PAW file is pslibrary's, regenerated with an added f projector that was set by agreement with VASP.", "Holding 4f in the core leaves false steps in formation energy from one lanthanide to the next. In our tests against measurement, and relative to La₂O₃, the sesquioxides in plain r²SCAN are bound too weakly by 0.4 eV for each Pr, 0.25 for Nd and 0.1 for Sm, and too strongly by up to 0.1 for Tb to Er and 0.2 for Tm. Gd's and Lu's, with 4f in the valence, are 0.15 and 0.2 too weak on that scale. The steps are smaller in alloys. The energy above the hull mostly cancels these steps. A frozen 4f shell overstates the lanthanides' contraction. In our r²SCAN tests against measured cells, insulators' volumes were typically 2% too large with Pr or Nd and 1 to 2% too small with Dy to Tm, against 0.5% too large with Y, La or Lu. Tm's empty 4f level may really lie below the conduction band, and narrow the gap.", "The gap in r²SCAN is usually too narrow, unless a real 4f level lies inside it.", "Its values with spin–orbit coupling are our DFT code's without it, plus the changes that VASP finds in r²SCAN, since our DFT code can't add it with our PAW files that hold 4f electrons in the core."], "values": {"formation_energy_eV_per_atom": -3.099, "energy_above_hull_meV_per_atom": 0, "band_gap_eV": 2.31, "gap_is_direct": false, "least_direct_gap_eV": 2.47, "density_g_per_cm3": 10.31, "volume_Å3_per_atom": 12.88, "magnetic_order_without_4f_moments": "none", "formation_energy_with_spin_orbit_eV_per_atom": -3.094, "band_gap_with_spin_orbit_eV": 2.29, "least_direct_gap_with_spin_orbit_eV": 2.47, "dimensions_of_bonding": 3, "is_polar": false, "nearest_neighbours_Å": {"Au–O": 1.99, "Tm–O": 2.17}, "neighbours": {"Tm1": "6 O (2 at 2.21, 2 at 2.24 and 2 at 2.25 Å) [TmO₆ octahedron, angles 76 to 104°]", "Tm2": "7 O at 2.17 to 2.46 Å", "Au": "4 O (2 at 1.99 and 2 at 2.01 Å) [AuO₄ square, angles 86 to 94°]", "O1": "1 Au at 1.99 Å and 3 Tm (1 at 2.21, 1 at 2.27 and 1 at 2.29 Å)", "O2": "1 Au at 2.01 Å and 3 Tm (1 at 2.26, 1 at 2.29 and 1 at 2.46 Å)", "O3": "4 Tm at 2.17 to 2.30 Å"}, "shortest_distances_of_other_pairs_Å": {"Tm–Au": 3.16, "Tm–Tm": 3.49, "Au–Au": 3.49}, "lowest_mixture_of_other_formulas": [{"formula": "Tm2O3", "space_group": "Ia-3", "share_of_atoms": 0.5, "formation_energy_eV_per_atom": -4.015, "structure_is_from": "the Materials Project"}, {"formula": "TmAuO3", "space_group": "Pbcm", "share_of_atoms": 0.5, "formation_energy_eV_per_atom": -2.115, "structure_is_by_analogy": true}], "energy_above_that_mixture_meV_per_atom": -34}, "structure": {"cell": {"a": 3.491, "b": 5.457, "c": 6.934, "alpha": 89.6, "beta": 77.24, "gamma": 88.76}, "sites": [["Tm", "1a", 0, 0, 0], ["Tm", "2i", 0.3876, 0.5316, 0.263], ["Au", "1b", 0, 0, 0.5], ["O", "2i", 0.1286, 0.2008, 0.7154], ["O", "2i", 0.1679, 0.68, 0.6049], ["O", "2i", 0.4763, 0.2561, 0.0314]], "relaxed_in": "r²SCAN", "before_relaxation": {"source": "a guess, made by putting other elements into another crystal's structure, and relaxing or resizing it with learned potentials", "space_group": "P-1", "cell": {"a": 3.513, "b": 5.473, "c": 6.961, "alpha": 89.63, "beta": 77.34, "gamma": 88.6}, "sites": [["Tm", "1a", 0, 0, 0], ["Tm", "2i", 0.3878, 0.5307, 0.2623], ["Au", "1b", 0, 0, 0.5], ["O", "2i", 0.1275, 0.2004, 0.7156], ["O", "2i", 0.1659, 0.6789, 0.6057], ["O", "2i", 0.476, 0.2564, 0.0304]]}}, "notes_on_the_results": {"notes": ["Through its 6 O, Tm1 shares edges with 6 Tm, and corners with 4 Tm (Tm–O–Tm 118 to 122°) and 2 Au. Through its 7 O, Tm2 shares edges with 7 Tm and 1 Au, and corners with 2 Tm and 3 Au. Through its 4 O, Au shares edges with 2 Tm, and corners with 8 Tm.", "The relaxed crystal is itself among the listed phases, one built by analogy with a form of Gd₃AuO₆.", "No moments survive from a start with parallel spins.", "The band gap is indirect, from the zone-boundary point k = (0.5, 0.5, 0.5) to the zone-boundary point k = (0, 0.5, 0). The least direct gap lies at a point near k = (0.05, 0.47, −0.35). Here k is in the reciprocal axes of the conventional cell.", "In VASP's r²SCAN, the gap with spin–orbit coupling is 2.26 eV, against 2.28 eV without it."]}, "run_times": {"relaxation_and_ground_state": ["The learned potential PET-OMat, first guess at the structure, which DFT may not use (10 atoms): 8 s on 4 vCPUs (Intel Xeon).", "Our DFT code, r²SCAN single point (10 atoms, 84 k-points, spin-polarised): 21 s on 4 vCPUs (Intel Xeon).", "Our DFT code, r²SCAN single point (10 atoms, 330 k-points): 14 s on 16 vCPUs (Intel Xeon).", "Our DFT code, r²SCAN relaxation (10 atoms, 84 k-points, 5 steps): 4 s on 16 vCPUs (AMD EPYC).", "Our DFT code, r²SCAN single point with band energies (10 atoms, 84 k-points, bands at 236 k-points): 21 s on 16 vCPUs (Intel Xeon).", "Our DFT code, r²SCAN single point with band energies, 2 runs (10 atoms, 84 k-points): 14 s (bands at 30 k-points) and 19 s (bands at 52 k-points) on 4 vCPUs (Intel Xeon)."]}}